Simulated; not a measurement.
{"formula": "Rb3Ac2BiS6", "space_group": "C2/m", "property": "point defect", "of": {"defect": "Bi vacancy"}, "method": {"name": "r²SCAN+rVV10 supercell at one k-point, searched from several starting structures in PBEsol, corrected for its size, and set against HSE06's band edges", "program": "VASP 6.6.1, with our DFT code for the band edges and the permittivity, and pydefect 0.10.1 for the correction", "known_error": "This sort of defect wasn't checked systematically, but donors' levels deeper than 0.1 eV were 0.4 eV from measured ones on average, and anion vacancies' 0.6 eV, and localised holes were up to 0.8 eV too deep; formation energies were 0.5 eV off for Schottky and Frenkel pairs, nearly all in halides, and a like calculation of neutral oxygen vacancies was 0.8 eV off."}, "notes": ["Charges from +3 to −3 were calculated, in a supercell of 48 atoms whose images lie 11.8 Å apart. There, at one mean-value k-point, away from Γ, VASP relaxed 48 defect structures with PBEsol, and then, with r²SCAN+rVV10, the best at each charge that the defect held. A relaxation stops, often at its first step in the second functional, once it is predicted to gain under 4 meV more in the first or 8 meV in the second, and that gain is counted. One that runs out of steps may have up to 50 meV left. The size correction (after Kumagai and Oba) uses a static permittivity of 9 to 22 by axis.", "At a charge of −1 or above, the vacancy's holes can bond the anions around it in many ways. So further starting structures brought those anions together, or moved one towards the empty site. The most promising new structures, if any, were also relaxed in r²SCAN+rVV10, and count where it finds them clearly lower. A still lower one isn't ruled out.", "The remaining notes are on the crystal's structure and ground state.", "Without spin–orbit coupling, the gap in r²SCAN+rVV10 of a compound of Pb, Bi or Po can be far wider than the real one, as it is in PbTe and Bi₂Te₃.", "With spin–orbit coupling a gap in r²SCAN+rVV10 is usually too narrow, so it needn't be nearer the real one than the gap without."], "values": {"host_band_gap_eV": 3.76, "stable_charges": [3, 1, -2, -3], "transition_levels": [{"charges": "+3/+1", "above_valence_band_eV": 0.56, "below_conduction_band_eV": 3.2}, {"charges": "+1/-2", "above_valence_band_eV": 1.09, "below_conduction_band_eV": 2.67}, {"charges": "-2/-3", "above_valence_band_eV": 1.42, "below_conduction_band_eV": 2.34, "kind": "hole localised at the defect"}], "formation_energy_with_fermi_level_at_valence_band_top_eV": {"+3": 1.34, "+2": 2.04, "+1": 2.45, "0": 3.89, "-1": 4.83, "-2": 5.71, "-3": 7.12}, "formation_energy_with_fermi_level_in_mid_gap_eV": 1.48, "growth_for_these_energies": {"favours_the_defect": "most", "chemical_potentials_from_elements_at_0_K_eV": {"Bi": -1.19}, "in_equilibrium_with": ["solid RbAcS₂ (structure by analogy)", "solid RbBiS₂ from the Materials Project", "solid AcS₂ (structure by analogy)", "solid Rb₂S₃ from the Materials Project"]}, "opposite_growth": {"chemical_potentials_from_elements_at_0_K_eV": {"Bi": 0.0}, "in_equilibrium_with": ["elemental Bi"], "adds_to_formation_energy_eV": 1.19}, "unpaired_electrons": {"+3": 0, "+1": 0, "-2": 1, "-3": 0}, "capture_of_a_carrier": {"charge_before": 1, "captures": "electron", "zero_phonon_line_eV": 2.32, "relaxation_energy_eV": 1.34, "mean_phonon_energy_meV": 23, "huang_rhys_factor": 57.1, "classical_barrier_to_nonradiative_capture_eV": 0.18, "emission_peak_if_radiative_eV": 0.98, "emission_width_at_300_K_eV": 0.64}}, "structure": {"cell": {"a": 7.508, "b": 13.004, "c": 8.04, "beta": 108.14}, "sites": [["Rb", "2a", 0, 0, 0], ["Rb", "4g", 0, 0.3337, 0], ["Bi", "2d", 0, 0.5, 0.5], ["Ac", "4h", 0, 0.1667, 0.5], ["S", "4i", 0.2467, 0, 0.7055], ["S", "8j", 0.2295, 0.3391, 0.7059]], "relaxed_in": "r²SCAN+rVV10", "starting_structure": "a calculated one from the Alexandria database"}, "ground_state": {"method": "r²SCAN+rVV10", "program": "our DFT code", "energy_above_hull_meV_per_atom": 3, "magnetic_order": "none"}, "notes_on_the_results": {"notes": ["Aligned by the mean electrostatic potential, HSE06's valence-band top lies 0.28 eV below r²SCAN+rVV10's, and its conduction-band bottom 0.22 eV above r²SCAN+rVV10's, whose gap is 3.26 eV with the supercell's settings. These values leave out spin–orbit coupling, which narrows the ground state's gap by 0.53 eV. Unless it is said below, a deep level stays put while those edges move, so its depth changes by that edge's shift.", "The level (+3/+1) takes more than one electron at once (negative U), and there the charge +2 lies 0.15 eV higher. The level (+1/−2) takes more than one electron at once (negative U), and there the charge 0 lies 0.35 eV higher and −1 lies 0.21 eV higher. At the level (−2/−3) the hole is localised on a single S (one with 2 Ac and 3 Rb neighbours). Its energy is taken from the orbital that it empties, in the distorted cell with that orbital filled, since r²SCAN would spread it out, and moves with the valence-band top from r²SCAN to HSE06.", "At a charge of −3, its 6 nearest S (at first 2.88 Å away) move about 0.35 Å outwards. At a charge of +1, one S atom nearby moves 2.3 Å, into the empty site, and then has 2 S at 2.10 Å. At a charge of +3, one S atom nearby moves 3.3 Å, into the empty site, and then has 3 S at 2.08 to 2.13 Å. At a charge of −2 the defect has the localised hole. 76% of its orbital is on one S. The S's 2 bonds to Ac, of 2.90 Å, lengthen by 0.19 Å, and its 3 bonds to Rb, of 3.20 to 3.32 Å, lengthen by between 0.05 and 0.08 Å.", "At a charge of −1 it or the atoms near it can rearrange, but the best such structure that was found misses being stable by 0.21 eV where it comes nearest: one S atom nearby moves 1.0 Å towards the site, and then has 1 S at 2.12 Å, while one other S atom moves 0.9 Å towards the site.", "These energies put the crystal 3 meV per atom above its competing phases of other formulas, which is within the functional's error, so it is taken as level with them, which narrows the chemical potentials' range or fixes them.", "At a charge of +1 the defect can capture an electron from the conduction-band bottom, which frees 2.32 eV. The atoms then move, by 6.2 amu^½ Å in mass-weighted distance, and give 1.34 eV to phonons, so the emission peaks at 0.98 eV. Of that relaxation, 0.25 eV is the correction for the cell's size, mostly for the ions' polarisation beyond it. The motion and its forces are only those within the cell. By the forces that set off that motion, the phonons' mean energy is 23 meV, and so the Huang–Rhys factor is 57. That makes the band 0.42 eV wide at half its height in the cold, and 0.64 eV at 300 K. The two states' parabolas cross 0.18 eV up, which is the classical barrier to capture without light. Any error in HSE06's gap passes into these energies. This capture is at the level (+1/0), 1.44 eV above the valence-band top and 2.32 eV below the conduction-band bottom. That isn't among the levels above, since the state at a charge of 0 misses being stable by 0.35 eV where it comes nearest. In that state, with one unpaired electron and 77% of the atoms' spin on two S, one S atom nearby moves 2.4 Å towards the site, and then has 1 S at 2.07 Å. Stiff modes rule the phonons' mean energy, so the Huang–Rhys factor is a lower bound. In our tests in GaN, this method's emission peaks were 0.15 to 0.9 eV too low.", "By this method a hole also traps itself in the perfect crystal, by 0.32 eV, so no more than the rest of its depth binds it to the defect.", "With the Fermi level less than 1.38 eV below the conduction-band bottom its energy is below zero, so it would form until it had pushed the Fermi level back.", "The size correction reaches 1.7 eV, so the energy at a charge of −3 is less sure. At a charge of +3 it has in effect become S on Bi's site beside a vacancy of S. No barrier to that change was calculated, so a plain vacancy may persist, with other levels. Only the nearest neighbours are listed, so longer bonds may be left out. In such a compound of Bi, HSE06's gap may be too wide as well as too narrow, and the levels' depths err with it. The edges' error also passes into the formation energies of charged states, and of those with a shallow or localised carrier."]}, "run_times": {"this_property": ["Our DFT code, r²SCAN single point, 2 runs (12 atoms): 9 s (3×3×3 k-mesh) and 23 s (5×5×5 k-mesh) on 4 vCPUs (AMD EPYC).", "Our DFT code, r²SCAN single point with band energies, 3 runs (12 atoms, 3×3×3 k-mesh): from 13 s (bands at 75 k-points) to 14 s (bands at 78 k-points) on 16 vCPUs (AMD EPYC), summing to 40 s.", "Our DFT code, r²SCAN single point with band energies (12 atoms, 63 k-points, bands at 4 k-points): 28 s on 4 vCPUs (AMD EPYC).", "Our DFT code, HSE06 single point with band energies (12 atoms, 18 k-points, bands at 6 k-points): 3.9 min on 16 vCPUs (AMD EPYC).", "Our DFT code, r²SCAN DFPT Γ-point phonons, permittivity and Born charges with their ground state (12 atoms, 3×3×3 k-mesh, 4×4×4 k-mesh for the field's response in a reduced basis, 384-point k-mesh for the sum of the electric susceptibility): 3.8 min on 16 vCPUs (AMD EPYC).", "pydefect, finite-size charge corrections, 61 runs: 2 to 4 s each on 4 vCPUs (AMD EPYC), summing to 2.3 min.", "Its runs, timed or not, include those on the perfect crystal, and any on an element, but not those behind its hull of competing phases."]}}